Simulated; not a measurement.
{"subject": "Diffusion of one Cu adatom on Ir(111) under 1.5% of biaxial tension", "series": ["Adatoms on Ir(111) under 1.5% of biaxial tension, in which the adatom changes", "Cu adatoms on Ir(111), under strain, in which the biaxial strain changes"], "substrate": "The cell has Ir₆₄ and one adatom, in 11.01 × 11.01 Å at 60°, and is 22.1 Å high. It was cut from the fcc crystal (a = 3.834 Å in r²SCAN+rVV10), with close-packed rows along x, and its lowest 32 atoms are held. The clean slab was relaxed in each semilocal method, also from one random shake, which found nothing lower by over 0.02 eV. No other reconstruction was tried, whatever the real face does.", "method": {"r²SCAN+rVV10": "Plane-wave PAW in the DFT code, with a cutoff of 570 eV (the middle of a smooth one), 3 × 3 k-points centred on Γ, Gaussian smearing of 0.15 eV extrapolated to zero, and a dipole correction. Sites and saddles were run without spin, unless a test of each found a lower magnetic state. Each site and saddle is converged to 0.03 eV/Å on DFT's own forces, and each saddle's DFT curvature along its path is negative or nearly zero, unless a doubt says otherwise. Forces had an SCF tolerance of 1e-6 eV an atom, which is looser than the default. Each energy had the default, and the program's search for lower electronic states.", "PBEsol": "Converged in the same way at its own lattice constant (-0.1%), with a cutoff of 420 eV. Its points began at r²SCAN+rVV10's, and it had no search of its own for other sites or paths.", "RPBE": "Converged in the same way at its own lattice constant (+1.4%), with a cutoff of 420 eV. Its points began at r²SCAN+rVV10's, and it had no search of its own for other sites or paths.", "search": "The learned potential PET-MAD-S v1.6.0 and then PET-OMAD-S v1.0.0, corrected to this case's 11 r²SCAN+rVV10 points, proposed the structures. From 6 unlike places it found 2 sites and traced 1 path between sites, and 4 exchanges with one surface atom, of which DFT followed the lowest if it came within about 0.6 eV of the hops. Every energy here is DFT's, but which sites a saddle joins, and the stability of each point in other directions, rest on that corrected potential. An exchange that DFT didn't follow can still end far below the adatom's lowest site.", "left_out": "The energies have no zero-point or thermal part, and no spin–orbit coupling. The cell is neutral, and the surface has no defects but those named."}, "known_errors": ["No measurement on a strained, capped, alloyed or partly covered metal was compared. Against 87 measured barriers on flat faces, mostly of metals, r²SCAN+rVV10's median error is 26% (0.08 eV), more often too high than too low, which misses our mark of 20%. Between cases that share an adatom or a substrate and differ by over 0.1 eV, it has the right order in 169 of 186 pairs, with a mean error of 47% of the mean difference. The measurements have errors too, and those of different laboratories sometimes differ severalfold. On the 67 that all three have, the median errors are 25% in r²SCAN+rVV10, 26% in PBEsol and 19% in RPBE.", "Against 26 measured adsorption energies of metal atoms, nearly all on metals, r²SCAN+rVV10's median error is 26% (0.53 eV; always guessing the measured median gives 15%), and it binds too strongly in 21. That misses our mark of 10%.", "A harder search from other starts, begun on another potential, was made for 24 random cases of this sort. It changed none of 31 barriers by over 0.03 eV, and 2 more had a value in only one of the searches. Rearranged structures are only met by chance, and it met one over 0.1 eV below the usual search's lowest in 1 of those cases. In one its lowest site was 1.6 eV (20%) higher.", "In 15 random cases on flat metals, two more layers with a finer k-mesh and more vacuum changed barriers by a mean of 0.01 eV (2% of their mean size) and at most 0.03 eV, and adsorption energies by a mean of 0.04 eV (1% or less of their mean size) and at most 0.14 eV. In 1 case the larger cell gave no barrier. In one more the two cells' lowest sites were unlike structures, 2.8 eV apart.", "In 11 random cases on flat metals, a wider cell changed barriers by a mean of 0.01 eV (3% of their mean size) and at most 0.07 eV, and adsorption energies by a mean of 0.04 eV (1% of their mean size) and at most 0.11 eV. In one more the two cells' lowest sites were unlike structures, 1.1 eV apart."], "meanings": "An adsorption energy is from the clean slab and the free atom, and is negative where the atom binds. A barrier for hopping is the highest saddle on the lowest route that was found from the adatom's lowest site to a copy of it, less that site's energy. A structure counts as rearranged, and not as a site, if an atom of the slab has left its place, or if the adatom lies over 2 Å below where it would touch the slab from above (by covalent radii).", "doubts": ["Some of these results are doubtful; see the notes after them."], "energies_eV": {"barrier for hopping, in the easiest direction": {"r²SCAN+rVV10": 0.167, "PBEsol": 0.164, "RPBE": 0.138}, "adsorption energy": {"r²SCAN+rVV10": -3.701, "PBEsol": -3.627, "RPBE": -2.796}}, "agreement_between_methods": ["The barrier for hopping spans 0.029 eV among these 3 methods, or 19% of their mean size.", "The adsorption energy spans 0.905 eV among these 3 methods, or 27% of their mean size.", "They agree on the sign of each energy that more than one of them gives."], "rates_per_second": {"about": "At 25, 100, 250 and 400 °C, for crossing one copy of that saddle from the site that its barrier counts from, by transition-state theory with no tunnelling or recrossing. Every method takes r²SCAN+rVV10's prefactors, which treat the adatom alone, on a held slab, as a quantum harmonic oscillator. The prefactors haven't been checked against measurements, and an error of 0.1 eV in a barrier changes a rate 49-fold at 25 °C and 5.6-fold at 400 °C.", "hopping, in the easiest direction": {"prefactor": "2.2e12, 2.2e12, 2.2e12, 2.2e12 (from vibrations of 3.0, 3.0 and 6.1 THz at the site, and 3.9 and 6.2 THz across the saddle)", "note": "The barrier is under 3 kT from 400 °C in r²SCAN+rVV10, PBEsol and RPBE. The motion is then no longer by separate hops, and the rate is only a scale.", "r²SCAN+rVV10": "3.3e9, 1.2e10, 5.5e10, 1.2e11", "PBEsol": "3.8e9, 1.4e10, 5.8e10, 1.3e11", "RPBE": "1.0e10, 3.0e10, 1.0e11, 2.1e11", "fastest_over_slowest": "3.1, 2.5, 1.9, 1.6"}}, "routes_in_r²SCAN+rVV10": {"barrier for hopping, in the easiest direction": "Routes of this height span the whole plane. On the corrected potential one of them has 2 moves, of 1.6 and 1.6 Å, and advances by (2.8, 0.0) Å."}, "sites_and_saddles_in_r²SCAN+rVV10": {"lowest site": {"place": "an fcc hollow (above no atom of the second layer)", "nearest_neighbours_A": "3 Ir at 2.49", "height_over_the_clean_slab's_outermost_atom_A": 1.9, "most_displaced_atom_of_the_slab": "Ir, by 0.05 Å", "adatom's_Bader_charge_e": 0.28, "adatom's_Hirshfeld_moment_muB": 0.0, "change_in_the_work_function_eV": -0.52, "atoms_around_the_adatom_A": "Cu 0.00 0.00 0.00; Ir 0.00 1.64 -1.88; Ir -1.42 -0.82 -1.88; Ir 1.42 -0.82 -1.88; Ir -2.76 1.59 -1.89; Ir 2.76 1.59 -1.89; Ir 0.00 -3.19 -1.89"}, "saddle of the hop": {"energy_over_the_lowest_site_eV": 0.167, "place": "a bridge", "nearest_neighbours_A": "2 Ir at 2.42", "height_over_the_clean_slab's_outermost_atom_A": 1.93, "most_displaced_atom_of_the_slab": "Ir, by 0.08 Å", "adatom's_Bader_charge_e": 0.29, "adatom's_Hirshfeld_moment_muB": 0.0, "change_in_the_work_function_eV": -0.53, "adatom's_rough_share_of_the_motion_along_the_path": 0.99, "atoms_around_the_adatom_A": "Cu 0.00 0.00 0.00; Ir 0.75 1.25 -1.93; Ir -0.71 -1.27 -1.93; Ir -2.04 1.18 -1.90; Ir 2.07 -1.20 -1.91; Ir -0.67 3.58 -1.93; Ir -3.44 -1.21 -1.94; Ir 0.71 -3.60 -1.93; Ir 3.47 1.19 -1.93; Ir -0.67 0.39 -4.08"}, "other site 1": {"energy_over_the_lowest_site_eV": 0.02, "place": "an hcp hollow (above an atom of the second layer)", "nearest_neighbours_A": "3 Ir at 2.49", "height_over_the_clean_slab's_outermost_atom_A": 1.88, "most_displaced_atom_of_the_slab": "Ir, by 0.07 Å", "adatom's_Bader_charge_e": 0.29, "adatom's_Hirshfeld_moment_muB": 0.0, "change_in_the_work_function_eV": -0.49, "atoms_around_the_adatom_A": "Cu 0.00 0.00 0.00; Ir 0.00 -1.65 -1.86; Ir 1.43 0.83 -1.86; Ir -1.43 0.83 -1.86; Ir 2.76 -1.59 -1.88; Ir -2.76 -1.59 -1.88; Ir 0.00 3.19 -1.88; Ir 0.00 0.00 -4.02"}}, "clean_surface": {"work_function_eV": {"r²SCAN+rVV10": 5.58, "PBEsol": 5.57, "RPBE": 5.31}, "top_layer's_d_band_centre_from_the_Fermi_level_eV": {"r²SCAN+rVV10": {"Ir": -2.21}}}, "free_atom": {"moment_muB": {"r²SCAN+rVV10": 1.0, "PBEsol": 1.0, "RPBE": 1.0}}, "notes_on_the_results": {"doubts": ["For the lowest site, saddle of the hop, other site 1 and clean slab, the program warned in r²SCAN+rVV10 that it couldn't rule out a lower magnetic state."]}, "run_times": ["r²SCAN+rVV10 relaxation of a bulk metal in the DFT code (1 atoms): 12 s on 8 vCPUs (AMD EPYC).", "r²SCAN+rVV10 relaxation of a clean slab (64 atoms): 1,209 s on 16 vCPUs (AMD EPYC).", "search for sites and paths on the learned potential PET-MAD-S v1.6.0 (65 atoms): 167 s on 8 vCPUs (AMD EPYC).", "r²SCAN+rVV10 single points that steer the search in the DFT code (65 atoms): 284 s on 16 vCPUs (AMD EPYC).", "search for sites and paths on the learned potential PET-OMAD-S v1.0.0, corrected to the DFT points so far, 2 runs (65 atoms): 94 to 122 s each on 8 vCPUs (AMD EPYC).", "r²SCAN+rVV10 points that settle a minimum, and its search for lower states, in the DFT code, 2 runs (65 atoms): 2,050 to 2,553 s each on 16 vCPUs (AMD EPYC, Intel Xeon).", "r²SCAN+rVV10 points that settle a saddle, and its search for lower states, in the DFT code (65 atoms): 2,194 s on 16 vCPUs (AMD EPYC).", "r²SCAN+rVV10 single point of a clean slab, with the search for lower states, in the DFT code (64 atoms): 2,660 s on 16 vCPUs (AMD EPYC).", "r²SCAN+rVV10 states of a free atom in the DFT code (1 atoms): 40 s on 8 vCPUs (AMD EPYC).", "r²SCAN+rVV10 single points for the adatom's vibrations in the DFT code, 2 runs (65 atoms): 298 to 400 s each on 16 vCPUs (AMD EPYC, Intel Xeon 6975P-C).", "PBEsol relaxation of a bulk metal in the DFT code (1 atoms): 8 s on 8 vCPUs (AMD EPYC).", "PBEsol relaxation of a clean slab, 2 runs (64 atoms): 33 to 259 s each on 16 vCPUs (AMD EPYC, Intel Xeon).", "PBEsol single point of a clean slab, with the search for lower states, in the DFT code (64 atoms): 308 s on 16 vCPUs (AMD EPYC).", "PBEsol states of a free atom in the DFT code (1 atoms): 11 s on 8 vCPUs (AMD EPYC).", "PBEsol points that settle a minimum, and its search for lower states, in the DFT code, 2 runs (65 atoms): 202 to 448 s each on 16 vCPUs (AMD EPYC, Intel Xeon Platinum 8375C).", "PBEsol points that settle a saddle, and its search for lower states, in the DFT code (65 atoms): 324 s on 16 vCPUs (Intel Xeon).", "RPBE relaxation of a bulk metal in the DFT code (1 atoms): 9 s on 8 vCPUs (AMD EPYC).", "RPBE relaxation of a clean slab, 2 runs (64 atoms): 30 to 419 s each on 16 vCPUs (AMD EPYC).", "RPBE single point of a clean slab, with the search for lower states, in the DFT code (64 atoms): 255 s on 16 vCPUs (AMD EPYC).", "RPBE states of a free atom in the DFT code (1 atoms): 11 s on 8 vCPUs (AMD EPYC).", "RPBE points that settle a minimum, and its search for lower states, in the DFT code, 2 runs (65 atoms): 250 to 332 s each on 16 vCPUs (AMD EPYC, Intel Xeon).", "RPBE points that settle a saddle, and its search for lower states, in the DFT code (65 atoms): 864 s on 16 vCPUs (Intel Xeon)."]}